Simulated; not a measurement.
{"formula": "Hf4Pd", "space_group": "I4/mmm", "property": "optical response and colour of a metal", "method": {"name": "r²SCAN", "program": "dft", "known_error": "In our tests on 21 metals, its reflectance near 633 nm missed the measured one by 4 percentage points in the median, but by 19 to 28 in copper, TiN and AuAl₂, and in an earlier test by 38 in VN."}, "notes": ["The spectrum is that of independent particles, without local fields or spin–orbit coupling. The free electrons' damping isn't calculated, but taken as 0.1 eV. The transitions between bands are smeared by 0.1 eV, and their lifetimes, which would smooth peaks and dips, are left out.", "A reflectance is a flat surface's at normal incidence, and the colour is that of its mirror reflection in daylight. They and ε are means over polarisations. The film is free-standing and has that mean ε, and the sunlight is AM1.5G. The sphere is far smaller than the wavelength, and a value for a range is a mean over photon energy. The dip is the lowest clear local minimum from 390 to 750 nm, and its place is only rough.", "The lowest plasmon is taken as the first energy at which ε₁ rises through zero with an ε₂ under 2, or under 5 if that zero is sharp. The strongest peak of energy loss can lie far higher. Over 8 eV ε₁ often grazes zero, so the plasmon can be many eV wide, and another zero could have counted. Its energy hasn't been tested against measurement."], "values": {"unscreened_plasma_energy_of_free_electrons_eV": 3.71, "least_unscreened_plasma_energy_over_polarisations_eV": 3.44, "polarisation_of_plasmon_and_onset": "across c", "lowest_plasmon_eV": 16.36, "interband_onset_eV": null, "reflectance_percent": {"450 nm": 44, "550 nm": 59, "633 nm": 56, "650 nm": 57}, "permittivity_at_633_nm": {"ε1": -2.8, "ε2": 19}, "dip_in_reflectance": {"wavelength_nm": 430, "reflectance_percent": 41}, "interband_ε2": {"0.5 eV": 67, "0.75 eV": 53, "1 eV": 44, "1.25 eV": 39, "1.5 eV": 24, "2 eV": 20, "3 eV": 12, "5 eV": 10}, "plasmonic_quality_−ε1/ε2_at_633_nm": 0.14, "colour_CIELAB": {"L*": 80, "a*": -3, "b*": 12, "C*": 13}, "sunlight_absorbed_by_an_opaque_piece_percent": 40, "daylight_through_a_10_nm_film_percent": 27, "width_of_hyperbolic_range_eV": 0.0, "absorption_of_a_small_sphere_in_water_um2_per_um3": {"400 to 700 nm": 18, "700 to 1350 nm": 4.8}, "mean_interband_ε2_from_800_to_2500_nm": 45}, "structure": {"cell": {"a": 3.21, "c": 20.06}, "sites": [["Hf", "4e", 0, 0, 0.1925], ["Hf", "4e", 0, 0, 0.4118], ["Pd", "2a", 0, 0, 0]], "relaxed_in": "r²SCAN", "starting_structure": "a guess, made by putting other elements into another crystal's structure, and relaxing or resizing it with learned potentials"}, "ground_state": {"method": "r²SCAN", "program": "dft", "energy_above_hull_meV_per_atom": 43, "magnetic_order": "none"}, "notes_on_the_results": {"notes": ["The free electrons' plasma energy is 3.71 eV (3.8 across c and 3.4 along c). The plasmon is given for light polarised across c, where the crystal conducts best. That polarisation's ε₁ first rises through zero at 0.86 eV, but with an ε₂ of 47 that is too damped to count as a plasmon. The lowest zero that is sharp, or has little loss, is the plasmon at 16.36 eV.", "Up to 8 eV, the mean ε₂ of the transitions between bands has a local peak of 11 at 5.1 eV. For light polarised across c, the ε₂ of the transitions between bands is already over 1 at 0.3 eV, the lowest energy that is looked at, so no onset is given. A clear window, in which it stays under 1 just above the plasmon, is looked for only where the plasmon lies under 5 eV.", "Between 0.5 and 5 eV, a small sphere of it in water absorbs with its most prominent peak at 2.76 eV, where its cross-section for each volume is 25 μm² per μm³ and ε is −0.23 + 9.9i for the polarisation that absorbs most. By 5 eV that cross-section has risen further, to 46. The sphere's plasmon needs ε₁ near −3.5 and a small ε₂.", "From 3.81 eV to 4.43 eV, ε₁ is negative for one polarisation and positive for another, and that is the widest of several such stretches. But to count as hyperbolic it has to be larger in size than ε₂ in both, and no such range is 0.05 eV wide. Within that stretch it comes nearest at 4.34 eV, where ε is −0.91 + 8.3i across c and 0.84 + 8.1i along c."]}, "run_times": {"this_property": ["r²SCAN single point with independent-particle optics (5 atoms, 675 k-points, 118 bands, k·p interpolation between the k-points): 78 s on 4 vCPUs (AMD EPYC)."]}}